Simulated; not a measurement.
{"formula": "Sr2Pd3PtGe4", "space_group": "P-4m2", "property": "plasma frequency and Fermi velocity", "method": {"name": "r²SCAN", "program": "The DFT code and BoltzTraP2 26.3.1", "known_error": "In our tests on 28 metals, its plasma frequencies missed the measured ones by 13% in the median and were mostly too high, most of all in the magnets Fe and FeSn, at 1.7 and 2.6 times the measured."}, "notes": ["BoltzTraP2 interpolated the bands from 252 irreducible k-points. The sums over the Fermi surface are at 300 K, without spin–orbit coupling. The plasma frequency is Drude's, unscreened. All electrons are taken to have one mean free path λ, which isn't calculated. Correlations that make electrons heavier are left out."], "values": {"plasma_frequency_eV": 4.95, "rms_fermi_velocity_1e5_m_per_s": 6.49, "resistivity_times_mean_free_path_1e-16_ohm_m2": 13.3, "lowest_plasma_frequency_eV": 2.85, "highest_plasma_frequency_eV": 5.72, "resistivity_times_mean_free_path_along_best_axis_1e-16_ohm_m2": 9.74, "resistivity_times_mean_free_path_along_worst_axis_1e-16_ohm_m2": 47.9}, "structure": {"cell": {"a": 4.378, "c": 10.309}, "sites": [["Sr", "2g", 0, 0.5, 0.2532], ["Pd", "1a", 0, 0, 0], ["Pd", "2g", 0, 0.5, 0.6281], ["Pt", "1b", 0.5, 0.5, 0], ["Ge", "1c", 0.5, 0.5, 0.5], ["Ge", "1d", 0, 0, 0.5], ["Ge", "2g", 0, 0.5, 0.8765]], "relaxed_in": "r²SCAN", "starting_structure": "a calculated one from the Alexandria database"}, "ground_state": {"method": "r²SCAN", "program": "dft", "energy_above_hull_meV_per_atom": 31, "magnetic_order": "none"}, "notes_on_the_results": {"notes": ["The plasma frequency is 5.72 eV in the ab plane and 2.85 along c, with a root mean square of 4.95. On their own k-mesh, these sums have 0.44 states per eV and atom at the Fermi level.", "The resistivity times λ is 9.74 × 10⁻¹⁶ Ω m² in the ab plane and 47.9 along c, with a harmonic mean of 13.3."]}, "run_times": {"this_property": ["r²SCAN single point with band energies (10 atoms, 256 k-points, bands at 50 k-points): 32 s on 4 vCPUs (AMD EPYC).", "r²SCAN single point with band energies, 4 runs (10 atoms, 256 k-points): from 15 s (bands at 252 k-points) to 37 s (bands at 320 k-points) on 16 vCPUs (AMD EPYC), summing to 1.8 min.", "BoltzTraP2, band interpolation and Boltzmann transport, 3 runs (10 atoms, 7 bands): from 7 s (50 irreducible k-points) to 9 s (115 irreducible k-points) on 4 vCPUs (AMD EPYC), summing to 24 s.", "Together these used 32 vCPU-minutes."]}}